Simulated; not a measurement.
{"material": "Re₃B on GaSb(110)", "family": "metallic compounds on III–V and II–VI semiconductors", "design": {"semiconductor": "GaSb", "face": "(110)", "contact": "Re3B"}, "name": "Re₃B on GaSb(110)", "semiconductor": "GaSb", "semiconductor_face": "(110)", "contact": "Re3B", "contact_structure": "relaxed from COD 1511311", "contact_space_group": "Cmcm", "spin": "none, so any magnetic order is left out", "terminating_element": null, "segregated_element": null, "method": "Periodic cells of alternating semiconductor and contact, each with two interfaces and its own orientation of the contact, which takes the strain. The learned potential PET-MAD chose each cell's endings and arrangement. Our DFT code then relaxed all but the semiconductor's middle in r²SCAN (PAW, 480 eV). A barrier joins r²SCAN's Fermi level to the bulk's HSE06 band edges through the electrostatic potential in that middle, with spin–orbit coupling in the valence edge. It and the interface energy are means of the cell's two interfaces. The interface energy is against the bulk semiconductor and the strained contact, whose strain energy is the learned potential's, at the chemical potentials given, which are in the middle of any range that is left free, and against the pure element for any added atoms. That with no reservoir has each cell at the potentials that favour it least, of those that the two crystals allow. A relaxation has settled once its forces are under 0.12 eV/Å and the next step promises under 0.03 eV, or once they are under 0.35 eV/Å and two steps have gained under 0.03 eV.", "check_against_measurements": {"summary": "This method failed its comparison with measurements on such contacts. Against 47 published barriers of cleanly laid contacts on III–V crystals, nearly all pure metals and two on an antimony-covered face, it was 0.30 eV off (root mean square), and 0.19 eV too low on average. The difference between two contacts on one crystal was 0.22 eV off, which is worse than the 0.17 eV of predicting none, though the difference between two semiconductors under one metal did beat that. These compounds, the ordered alloys and interface energies are unchecked. So these values are this method's, and aren't known to be a real contact's.", "properties": {}}, "notes": ["every interface is clean and at 0 K; the search lets the outer 3 to 4 Å of each crystal mix, which for a reactive metal can take up most or all of the contact, as that may be only 11 Å thick", "the search is short and can miss the lowest arrangement, and the barriers have no image lowering or band bending", "the k-mesh is shifted to leave out the zone's centre, so states at a band's very edge aren't sampled; a negative barrier means that the Fermi level lies in the band, and its size is rough", "VASP supplied the band edges' small steps from the k-mesh to the true extrema, and the spin–orbit shift"], "caution": "Some of these results are doubtful; see the notes after them.", "electron_barrier_eV": 0.18, "hole_barrier_eV": 0.35, "hse06_band_gap_eV": 0.54, "interface_energy_J_per_m2": 1.67, "interface_energy_with_no_reservoir_J_per_m2": 1.74, "values_are": "means over the cells", "cells_without_a_result": 0, "barrier_standard_error_eV": 0.2, "barrier_standard_error_is": "from these cells' scatter", "chemical_potentials_against_the_elements_eV": {"Ga": -0.23, "Sb": -0.23, "Re": -0.15, "B": -0.45}, "cells": [{"contact_face": "(001)", "contact_strains_percent": [3.8, -5.4], "area_angstrom2": 79.8, "formula": "B24Ga42Re72Sb39", "electron_barrier_eV": 0.38, "hole_barrier_eV": 0.15, "interface_energy_J_per_m2": 1.55, "k_mesh": [4, 2, 1], "largest_force_eV_per_angstrom": 0.115, "relaxation_settled": true, "thickest_mixed_layer_angstrom": 0.0, "contact_atoms": 96, "contact_atoms_over_3.6_angstrom_from_the_semiconductors": 60, "structure_from_the_learned_potential": {"lattice_angstrom": [[0.0, 6.132, 0.0], [-13.008, 0.0, 0.0], [-2.839, -0.496, 43.612]], "species": ["Re", "Re", "Re", "Re", "Re", "Re", "B", "B", "B", "B", "Re", "B", "Re", "Re", "Re", "Re", "Re", "B", "Re", "Re", "Re", "Re", "Re", "Re", "Ga", "Ga", "Ga", "Ga", "Sb", "Ga", "Sb", "Sb", "Sb", "Sb", "Ga", "Ga", "Sb", "Ga", "Sb", "Ga", "Ga", "Sb", "Ga", "Sb", "Sb", "Sb", "Sb", "Ga", "Ga", "Ga", "Sb", "Sb", "Sb", "Ga", "Ga", "Ga", "Sb", "Sb", "Sb", "Ga", "Ga", "Ga", "Sb", "Sb", "Sb", "Ga", "Ga", "Ga", "Sb", "Sb", "Sb", "Ga", "Ga", "Ga", "Sb", "Sb", "Sb", "Ga", "Ga", "Ga", "Ga", "Sb", "Ga", "Sb", "Ga", "Sb", "Ga", "Sb", "Sb", "Ga", "Sb", "Ga", "Ga", "Sb", "Ga", "Sb", "Ga", "Sb", "Sb", "Ga", "Sb", "Sb", "Ga", "Ga", "Ga", "Re", "Re", "Re", "Re", "Re", "Re", "Re", "Re", "B", "Re", "Re", "Re", "Re", "B", "B", "B", "B", "B", "Re", "Re", "Re", "Re", "Re", "Re", "Re", "Re", "Re", "Re", "Re", "Re", "B", "B", "B", "B", "B", "B", "Re", "Re", "Re", "Re", "Re", "Re", "Re", "Re", "Re", "Re", "Re", "Re", "Re", "Re", "Re", "Re", "Re", "Re", "B", "B", "B", "B", "B", "B", "Re", "Re", "Re", "Re", "Re", "Re", "Re", "Re", "Re", "Re", "Re", "Re"], "cartesian_positions_angstrom": [[-5.359, 1.919, -16.698], [-1.0, 3.956, -16.69], [-11.824, 1.906, -16.692], [-3.18, 5.97, -16.688], [-9.639, 5.989, -16.659], [-7.525, 3.974, -16.618], [-3.534, 1.557, -15.402], [-1.409, 5.629, -15.332], [-12.268, 3.562, -15.316], [-5.746, 3.611, -15.291], [-7.827, 1.644, -15.293], [-10.124, 1.488, -15.251], [-10.01, 3.714, -15.279], [-12.164, 5.759, -15.286], [-5.671, 5.825, -15.247], [-1.276, 1.681, -15.273], [-3.462, 3.74, -15.21], [-7.934, 5.609, -15.122], [-3.129, 6.092, -14.007], [-1.018, 3.98, -13.999], [-5.182, 2.005, -13.973], [-11.895, 1.922, -13.939], [-9.765, 5.994, -13.884], [-7.408, 3.919, -13.852], [-9.272, 2.382, -13.101], [-11.606, 4.336, -13.025], [-0.672, 0.222, -12.992], [-5.083, 4.687, -12.91], [-2.785, 2.34, -12.563], [-8.079, 5.576, -11.932], [-6.7, 1.813, -11.806], [-10.969, 0.973, -11.542], [-12.98, 4.664, -10.018], [-4.408, 4.776, -9.998], [-2.25, 3.22, -9.863], [-10.827, 3.095, -9.642], [-8.615, 4.572, -9.559], [-6.404, 3.142, -9.528], [-2.15, 1.573, -7.693], [-0.03, 6.039, -7.692], [-4.287, 6.114, -7.653], [-10.892, 1.506, -7.53], [-8.686, 0.069, -7.517], [-6.459, 1.49, -7.515], [0.0, 4.599, -5.42], [-8.672, 4.599, -5.42], [-4.336, 4.599, -5.42], [-10.84, 3.066, -5.42], [-6.504, 3.066, -5.42], [-2.168, 3.066, -5.42], [-10.84, 1.533, -3.252], [-6.504, 1.533, -3.252], [-2.168, 1.533, -3.252], [-8.672, 0.0, -3.252], [-4.336, 0.0, -3.252], [0.0, 0.0, -3.252], [-8.672, 4.599, -1.084], [-4.336, 4.599, -1.084], [0.0, 4.599, -1.084], [-6.504, 3.066, -1.084], [-2.168, 3.066, -1.084], [-10.84, 3.066, -1.084], [-6.504, 1.533, 1.084], [-2.168, 1.533, 1.084], [-10.84, 1.533, 1.084], [-4.336, 0.0, 1.084], [0.0, 0.0, 1.084], [-8.672, 0.0, 1.084], [-4.336, 4.599, 3.252], [0.0, 4.599, 3.252], [-8.672, 4.599, 3.252], [-2.168, 3.066, 3.252], [-10.84, 3.066, 3.252], [-6.504, 3.066, 3.252], [-2.168, 1.533, 5.42], [-10.84, 1.533, 5.42], [-6.504, 1.533, 5.42], [0.0, 0.0, 5.42], [-8.672, 0.0, 5.42], [-4.336, 0.0, 5.42], [-6.468, 3.108, 7.529], [-8.694, 4.576, 7.539], [-10.9, 3.076, 7.596], [-4.289, 4.6, 7.605], [-2.149, 3.014, 7.646], [-0.031, 4.632, 7.656], [-8.71, 0.137, 9.556], [-6.451, 1.485, 9.594], [-10.914, 1.546, 9.79], [-4.278, 6.071, 9.834], [-2.161, 1.542, 9.903], [-0.034, 6.062, 9.947], [-6.468, 3.225, 11.521], [-8.663, 4.683, 11.599], [-10.791, 3.158, 11.907], [-4.398, 4.691, 12.142], [-2.23, 3.026, 12.167], [-13.021, 4.57, 12.255], [-7.01, 1.962, 13.76], [-8.506, 5.698, 13.998], [-10.055, 2.204, 14.518], [-1.725, 1.363, 14.521], [-12.471, 5.327, 14.906], [-5.961, 5.407, 14.96], [-3.867, 3.435, 14.976], [-7.915, 3.824, 15.831], [-5.619, 1.75, 15.961], [-10.153, 5.895, 15.959], [-3.537, 5.847, 15.973], [-12.354, 1.709, 16.019], [-1.397, 3.716, 16.016], [-1.102, 6.082, 17.198], [-11.897, 4.049, 17.211], [-7.45, 2.157, 17.164], [-5.392, 4.06, 17.258], [-3.24, 2.014, 17.272], [-7.562, 6.112, 17.254], [-9.718, 2.022, 17.253], [-9.622, 4.218, 17.207], [-5.294, 0.115, 17.304], [-3.135, 4.205, 17.318], [-11.842, 0.1, 17.359], [-0.997, 2.134, 17.413], [-7.86, 3.825, 18.615], [-10.024, 5.879, 18.67], [-3.53, 5.878, 18.68], [-1.355, 3.871, 18.692], [-5.733, 1.796, 18.687], [-12.176, 1.818, 18.699], [-10.369, 3.414, 19.572], [-12.549, 5.465, 19.563], [-1.717, 1.375, 19.582], [-3.892, 3.405, 19.58], [-6.07, 5.458, 19.561], [-8.236, 1.375, 19.573], [-12.954, 1.019, 20.932], [-2.111, 3.064, 20.936], [-4.289, 5.105, 20.932], [-6.462, 1.018, 20.934], [-8.624, 3.059, 20.937], [-10.784, 5.105, 20.928], [-8.55, 5.23, 20.953], [-10.724, 1.151, 20.973], [-12.891, 3.203, 20.973], [-2.059, 5.248, 20.969], [-4.233, 1.152, 20.965], [-6.406, 3.204, 20.958], [-10.352, 3.444, 22.327], [-12.516, 5.486, 22.324], [-1.674, 1.398, 22.328], [-3.847, 3.441, 22.322], [-6.018, 5.486, 22.316], [-8.187, 1.396, 22.324], [-12.183, 1.816, 23.29], [-1.348, 3.859, 23.283], [-3.519, 5.903, 23.279], [-5.693, 1.818, 23.278], [-7.85, 3.859, 23.284], [-10.019, 5.908, 23.272], [-9.588, 4.242, 24.651], [-11.747, 0.147, 24.66], [-0.908, 2.19, 24.665], [-3.087, 4.235, 24.656], [-5.255, 0.152, 24.659], [-7.423, 2.201, 24.678], [-0.955, 6.144, 24.64], [-3.135, 2.06, 24.635], [-5.312, 4.102, 24.636], [-7.475, 6.151, 24.63], [-9.654, 2.078, 24.642], [-11.806, 4.103, 24.65], [-12.138, 1.832, 26.041], [-1.313, 3.882, 26.021], [-3.491, 5.93, 26.011], [-5.66, 1.833, 26.025], [-7.851, 3.894, 26.044], [-9.988, 5.922, 26.011]]}, "structure_relaxed_in_r2scan": {"lattice_angstrom": [[0.0, 6.132, 0.0], [-13.008, 0.0, 0.0], [-2.977, -0.482, 43.576]], "species": ["Re", "Re", "Re", "Re", "Re", "Re", "B", "B", "B", "B", "Re", "B", "Re", "Re", "Re", "Re", "Re", "B", "Re", "Re", "Re", "Re", "Re", "Re", "Ga", "Ga", "Ga", "Ga", "Sb", "Ga", "Sb", "Sb", "Sb", "Sb", "Ga", "Ga", "Sb", "Ga", "Sb", "Ga", "Ga", "Sb", "Ga", "Sb", "Sb", "Sb", "Sb", "Ga", "Ga", "Ga", "Sb", "Sb", "Sb", "Ga", "Ga", "Ga", "Sb", "Sb", "Sb", "Ga", "Ga", "Ga", "Sb", "Sb", "Sb", "Ga", "Ga", "Ga", "Sb", "Sb", "Sb", "Ga", "Ga", "Ga", "Sb", "Sb", "Sb", "Ga", "Ga", "Ga", "Ga", "Sb", "Ga", "Sb", "Ga", "Sb", "Ga", "Sb", "Sb", "Ga", "Sb", "Ga", "Ga", "Sb", "Ga", "Sb", "Ga", "Sb", "Sb", "Ga", "Sb", "Sb", "Ga", "Ga", "Ga", "Re", "Re", "Re", "Re", "Re", "Re", "Re", "Re", "B", "Re", "Re", "Re", "Re", "B", "B", "B", "B", "B", "Re", "Re", "Re", "Re", "Re", "Re", "Re", "Re", "Re", "Re", "Re", "Re", "B", "B", "B", "B", "B", "B", "Re", "Re", "Re", "Re", "Re", "Re", "Re", "Re", "Re", "Re", "Re", "Re", "Re", "Re", "Re", "Re", "Re", "Re", "B", "B", "B", "B", "B", "B", "Re", "Re", "Re", "Re", "Re", "Re", "Re", "Re", "Re", "Re", "Re", "Re"], "cartesian_positions_angstrom": [[-5.337, 1.887, -16.655], [-0.972, 3.928, -16.642], [-11.748, 1.855, -16.648], [-3.105, 5.924, -16.649], [-9.617, 5.953, -16.598], [-7.462, 3.936, -16.598], [-3.516, 1.49, -15.345], [-1.39, 5.574, -15.27], [-12.257, 3.485, -15.268], [-5.727, 3.535, -15.17], [-7.797, 1.58, -15.321], [-10.114, 1.419, -15.185], [-9.954, 3.621, -15.29], [-12.126, 5.68, -15.265], [-5.6, 5.726, -15.261], [-1.239, 1.602, -15.307], [-3.433, 3.661, -15.218], [-7.936, 5.56, -15.073], [-3.142, 6.012, -13.968], [-1.011, 3.905, -13.98], [-5.212, 1.857, -13.953], [-11.872, 1.834, -13.904], [-9.766, 5.919, -13.844], [-7.41, 3.883, -13.833], [-9.23, 2.258, -13.096], [-11.54, 4.214, -12.983], [-0.722, 0.188, -12.972], [-5.354, 5.298, -12.662], [-2.863, 2.387, -12.582], [-8.052, 5.603, -11.919], [-6.757, 1.923, -11.758], [-11.068, 0.798, -11.501], [-12.955, 4.631, -10.04], [-4.424, 4.84, -9.95], [-2.287, 3.212, -9.946], [-10.809, 3.015, -9.721], [-8.621, 4.556, -9.574], [-6.388, 3.165, -9.461], [-2.157, 1.604, -7.709], [-0.04, 6.049, -7.699], [-4.29, 6.156, -7.606], [-10.908, 1.514, -7.543], [-8.719, 0.053, -7.522], [-6.482, 1.477, -7.495], [0.0, 4.599, -5.42], [-8.672, 4.599, -5.42], [-4.336, 4.599, -5.42], [-10.84, 3.066, -5.42], [-6.504, 3.066, -5.42], [-2.168, 3.066, -5.42], [-10.84, 1.533, -3.252], [-6.504, 1.533, -3.252], [-2.168, 1.533, -3.252], [-8.672, 0.0, -3.252], [-4.336, 0.0, -3.252], [0.0, 0.0, -3.252], [-8.672, 4.599, -1.084], [-4.336, 4.599, -1.084], [0.0, 4.599, -1.084], [-6.504, 3.066, -1.084], [-2.168, 3.066, -1.084], [-10.84, 3.066, -1.084], [-6.504, 1.533, 1.084], [-2.168, 1.533, 1.084], [-10.84, 1.533, 1.084], [-4.336, 0.0, 1.084], [0.0, 0.0, 1.084], [-8.672, 0.0, 1.084], [-4.336, 4.599, 3.252], [0.0, 4.599, 3.252], [-8.672, 4.599, 3.252], [-2.168, 3.066, 3.252], [-10.84, 3.066, 3.252], [-6.504, 3.066, 3.252], [-2.168, 1.533, 5.42], [-10.84, 1.533, 5.42], [-6.504, 1.533, 5.42], [0.0, 0.0, 5.42], [-8.672, 0.0, 5.42], [-4.336, 0.0, 5.42], [-6.446, 3.099, 7.538], [-8.676, 4.565, 7.531], [-10.893, 3.083, 7.594], [-4.274, 4.599, 7.614], [-2.133, 3.02, 7.639], [-0.018, 4.632, 7.653], [-8.693, 0.144, 9.528], [-6.428, 1.489, 9.62], [-10.895, 1.538, 9.772], [-4.262, 6.067, 9.85], [-2.131, 1.52, 9.878], [0.001, 6.051, 9.946], [-6.457, 3.256, 11.533], [-8.665, 4.694, 11.569], [-10.751, 3.124, 11.891], [-4.346, 4.677, 12.189], [-2.173, 3.01, 12.126], [-12.969, 4.56, 12.25], [-7.009, 2.013, 13.77], [-8.498, 5.69, 13.969], [-10.004, 2.184, 14.478], [-1.676, 1.421, 14.525], [-12.386, 5.303, 14.856], [-5.999, 5.529, 15.004], [-3.87, 3.48, 14.95], [-7.875, 3.871, 15.841], [-5.575, 1.789, 15.967], [-10.106, 5.918, 15.981], [-3.489, 5.896, 15.987], [-12.262, 1.76, 15.993], [-1.347, 3.808, 16.001], [-1.071, 6.123, 17.239], [-11.892, 4.089, 17.222], [-7.407, 2.185, 17.123], [-5.379, 4.108, 17.265], [-3.213, 2.053, 17.295], [-7.522, 6.156, 17.319], [-9.711, 2.05, 17.264], [-9.587, 4.231, 17.163], [-5.247, 0.154, 17.31], [-3.098, 4.221, 17.284], [-11.822, 0.132, 17.313], [-0.959, 2.158, 17.319], [-7.838, 3.819, 18.613], [-9.999, 5.88, 18.659], [-3.518, 5.865, 18.654], [-1.339, 3.852, 18.645], [-5.729, 1.827, 18.665], [-12.187, 1.833, 18.665], [-10.389, 3.438, 19.533], [-12.573, 5.506, 19.534], [-1.743, 1.407, 19.576], [-3.886, 3.427, 19.568], [-6.097, 5.5, 19.546], [-8.257, 1.402, 19.557], [-13.024, 1.001, 20.965], [-2.165, 3.053, 20.97], [-4.35, 5.087, 20.974], [-6.528, 1.009, 20.965], [-8.682, 3.05, 20.965], [-10.854, 5.085, 20.939], [-8.566, 5.214, 20.932], [-10.734, 1.129, 20.942], [-12.899, 3.186, 20.931], [-2.064, 5.222, 20.946], [-4.257, 1.129, 20.942], [-6.405, 3.186, 20.937], [-10.426, 3.433, 22.316], [-12.584, 5.478, 22.321], [-1.753, 1.391, 22.334], [-3.909, 3.419, 22.324], [-6.112, 5.486, 22.333], [-8.266, 1.386, 22.332], [-12.185, 1.8, 23.25], [-1.338, 3.854, 23.258], [-3.526, 5.89, 23.248], [-5.689, 1.802, 23.252], [-7.858, 3.837, 23.263], [-10.02, 5.882, 23.255], [-9.604, 4.221, 24.627], [-11.765, 0.138, 24.61], [-0.926, 2.184, 24.619], [-3.101, 4.222, 24.595], [-5.267, 0.146, 24.627], [-7.437, 2.182, 24.633], [-1.016, 6.141, 24.658], [-3.209, 2.06, 24.644], [-5.376, 4.095, 24.643], [-7.546, 6.142, 24.638], [-9.719, 2.058, 24.642], [-11.876, 4.106, 24.658], [-12.18, 1.784, 26.009], [-1.392, 3.831, 26.013], [-3.534, 5.874, 25.988], [-5.73, 1.783, 26.031], [-7.877, 3.822, 26.035], [-10.054, 5.867, 26.025]]}}, {"contact_face": "(010)", "contact_strains_percent": [5.2, -4.2], "area_angstrom2": 106.4, "formula": "B31Ga49Re89Sb50", "electron_barrier_eV": -0.02, "hole_barrier_eV": 0.55, "interface_energy_J_per_m2": 1.79, "k_mesh": [4, 2, 1], "largest_force_eV_per_angstrom": 0.116, "relaxation_settled": true, "thickest_mixed_layer_angstrom": 0.0, "contact_atoms": 120, "contact_atoms_over_3.6_angstrom_from_the_semiconductors": 82, "structure_from_the_learned_potential": {"lattice_angstrom": [[4.336, 6.132, 0.0], [-13.008, 6.132, 0.0], [4.495, -0.333, 40.593]], "species": ["Re", "Re", "Re", "Re", "Re", "Re", "Re", "Re", "Re", "Re", "Re", "Re", "Re", "Re", "Re", "B", "B", "B", "B", "B", "B", "B", "B", "B", "B", "Re", "Re", "Re", "Re", "Re", "Re", "Re", "Re", "Re", "Re", "Re", "Re", "Re", "Re", "Re", "B", "Sb", "Sb", "Ga", "Ga", "Sb", "Ga", "Sb", "Ga", "Sb", "Ga", "Sb", "Ga", "Sb", "Sb", "Sb", "Ga", "Ga", "Sb", "Ga", "Sb", "Sb", "Ga", "Sb", "Ga", "Ga", "Sb", "Sb", "Sb", "Sb", "Ga", "Ga", "Ga", "Ga", "Sb", "Sb", "Sb", "Sb", "Ga", "Ga", "Ga", "Ga", "Sb", "Sb", "Sb", "Sb", "Ga", "Ga", "Ga", "Ga", "Sb", "Sb", "Sb", "Sb", "Ga", "Ga", "Ga", "Ga", "Sb", "Sb", "Sb", "Sb", "Ga", "Ga", "Ga", "Ga", "Sb", "Sb", "Sb", "Sb", "Ga", "Ga", "Ga", "Ga", "Ga", "Sb", "Ga", "Sb", "Ga", "Sb", "Ga", "Sb", "Ga", "Sb", "Ga", "Ga", "Sb", "Sb", "Sb", "Ga", "Sb", "Sb", "Ga", "Ga", "Ga", "Sb", "Ga", "Sb", "Sb", "Ga", "Re", "Re", "Re", "Re", "Re", "Re", "Re", "Re", "Re", "Re", "Re", "Re", "Re", "Re", "B", "B", "B", "B", "B", "B", "B", "B", "B", "B", "Re", "Re", "Re", "Re", "Re", "Re", "Re", "Re", "Re", "Re", "Re", "Re", "Re", "Re", "Re", "Re", "Re", "Re", "Re", "Re", "Re", "Re", "Re", "Re", "Re", "Re", "Re", "Re", "Re", "Re", "B", "B", "B", "B", "B", "B", "B", "B", "B", "B", "Re", "Re", "Re", "Re", "Re", "Re", "Re", "Re", "Re", "Re", "Re", "Re", "Re", "Re", "Re"], "cartesian_positions_angstrom": [[-5.696, 10.319, -17.279], [-11.78, 6.682, -17.273], [-3.953, 7.862, -17.27], [-2.235, 5.441, -17.234], [-0.479, 2.981, -17.232], [-1.184, 7.834, -16.713], [2.812, 6.721, -16.711], [-8.477, 10.44, -16.728], [-8.988, 6.555, -16.736], [-3.266, 3.04, -16.712], [-7.277, 4.12, -16.727], [-10.738, 9.062, -16.718], [-6.698, 7.922, -16.71], [-5.024, 5.51, -16.697], [0.555, 5.377, -16.657], [-8.721, 8.498, -15.714], [-10.917, 5.415, -15.672], [-1.313, 4.247, -15.638], [-7.01, 6.042, -15.65], [-4.803, 9.121, -15.62], [-5.252, 3.583, -15.615], [2.539, 4.816, -15.604], [-3.131, 6.622, -15.58], [0.338, 1.733, -15.57], [0.778, 7.281, -15.553], [-10.639, 7.327, -14.671], [-2.798, 8.544, -14.659], [-8.923, 4.918, -14.655], [-1.681, 2.296, -14.641], [-8.541, 12.056, -14.63], [-6.821, 9.637, -14.64], [-3.373, 4.699, -14.624], [-5.083, 7.231, -14.634], [-1.11, 6.181, -14.562], [0.654, 3.645, -14.565], [-7.923, 7.262, -14.12], [-9.553, 9.699, -14.108], [-6.198, 4.814, -14.091], [1.716, 6.049, -13.961], [-4.411, 2.392, -13.921], [-1.373, 4.206, -13.823], [-10.848, 5.448, -12.632], [-11.184, 8.636, -12.297], [0.0, 5.224, -12.303], [-4.484, 4.847, -12.286], [-6.205, 8.16, -12.281], [3.51, 5.351, -12.197], [-1.997, 7.704, -12.192], [-7.7, 5.461, -12.17], [-2.465, 1.899, -12.082], [-6.449, 9.341, -9.831], [-8.492, 4.607, -9.784], [-2.088, 9.08, -9.78], [-8.744, 10.769, -9.746], [-0.071, 4.605, -9.723], [-4.33, 4.578, -9.695], [2.113, 3.108, -9.647], [-2.193, 3.061, -9.654], [-6.492, 7.75, -7.66], [-8.6, 6.148, -7.599], [-10.829, 7.613, -7.591], [-2.177, 7.653, -7.575], [-8.679, 12.268, -7.564], [-2.175, 1.496, -7.56], [-4.36, 6.19, -7.549], [-0.032, 6.158, -7.55], [-8.672, 4.599, -5.42], [-4.336, 4.599, -5.42], [-8.672, 10.731, -5.42], [0.0, 4.599, -5.42], [-6.504, 9.198, -5.42], [-6.504, 3.066, -5.42], [-10.84, 9.198, -5.42], [-2.168, 3.066, -5.42], [-6.504, 7.665, -3.252], [-2.168, 7.665, -3.252], [-10.84, 7.665, -3.252], [-2.168, 1.533, -3.252], [-8.672, 6.132, -3.252], [-4.336, 6.132, -3.252], [0.0, 0.0, -3.252], [0.0, 6.132, -3.252], [-8.672, 4.599, -1.084], [-4.336, 4.599, -1.084], [-8.672, 10.731, -1.084], [0.0, 4.599, -1.084], [-6.504, 9.198, -1.084], [-6.504, 3.066, -1.084], [-10.84, 9.198, -1.084], [-2.168, 3.066, -1.084], [-6.504, 7.665, 1.084], [-2.168, 7.665, 1.084], [-10.84, 7.665, 1.084], [-2.168, 1.533, 1.084], [-8.672, 6.132, 1.084], [-4.336, 6.132, 1.084], [-13.008, 6.132, 1.084], [0.0, 6.132, 1.084], [-8.672, 4.599, 3.252], [-4.336, 4.599, 3.252], [-8.672, 10.731, 3.252], [0.0, 4.599, 3.252], [-6.504, 9.198, 3.252], [-6.504, 3.066, 3.252], [2.168, 3.066, 3.252], [-2.168, 3.066, 3.252], [-6.504, 7.665, 5.42], [-2.168, 7.665, 5.42], [-10.84, 7.665, 5.42], [-2.168, 1.533, 5.42], [-8.672, 6.132, 5.42], [-4.336, 6.132, 5.42], [-13.008, 6.132, 5.42], [0.0, 6.132, 5.42], [-2.209, 3.173, 7.489], [0.017, 4.558, 7.527], [-10.831, 9.201, 7.576], [-8.688, 4.542, 7.586], [-6.525, 9.18, 7.595], [-8.679, 10.717, 7.594], [-2.137, 9.202, 7.612], [-4.356, 4.671, 7.673], [0.058, 6.27, 9.467], [-2.134, 1.634, 9.626], [-8.714, 6.121, 9.681], [4.3, 6.142, 9.715], [-6.528, 7.594, 9.737], [-10.887, 7.646, 9.757], [-2.094, 7.675, 9.815], [-4.265, 6.094, 9.975], [0.499, 5.516, 12.043], [-8.763, 10.934, 12.106], [-2.636, 2.417, 12.102], [-7.23, 8.195, 12.201], [-1.309, 8.466, 12.293], [-8.96, 5.318, 12.294], [-10.789, 8.309, 12.303], [-4.534, 4.743, 12.362], [-4.203, 8.232, 12.665], [-0.443, 3.136, 12.791], [-8.988, 8.814, 13.996], [2.312, 5.105, 14.002], [0.497, 7.476, 14.024], [-7.27, 6.336, 14.093], [-2.789, 3.799, 14.538], [-10.074, 6.396, 14.603], [-2.206, 7.685, 14.612], [-0.49, 5.134, 14.627], [-6.213, 8.68, 14.633], [-4.585, 6.232, 14.633], [-7.945, 11.19, 14.648], [-1.071, 1.309, 14.634], [1.227, 2.703, 14.64], [-8.283, 3.981, 14.664], [-2.51, 5.751, 15.454], [-4.678, 2.667, 15.525], [-6.396, 5.071, 15.59], [-8.141, 7.569, 15.594], [-5.938, 10.604, 15.587], [-9.88, 9.992, 15.615], [-4.218, 8.141, 15.584], [-12.056, 6.955, 15.612], [1.411, 6.307, 15.622], [-0.836, 3.239, 15.587], [-2.689, 2.123, 16.629], [-4.409, 4.522, 16.632], [-6.632, 3.168, 16.639], [-7.861, 9.479, 16.674], [3.417, 5.765, 16.686], [-0.599, 6.867, 16.673], [1.143, 4.414, 16.679], [-10.109, 8.086, 16.68], [-8.443, 5.685, 16.693], [-6.153, 7.02, 16.691], [-3.364, 6.915, 17.211], [-1.654, 4.509, 17.213], [-5.096, 9.386, 17.238], [0.098, 2.035, 17.237], [-11.172, 5.72, 17.256], [-4.664, 2.631, 18.644], [-6.41, 5.098, 18.643], [-8.143, 7.56, 18.666], [-9.866, 10.002, 18.663], [1.398, 6.321, 18.647], [-3.634, 5.016, 19.186], [-5.354, 7.471, 19.211], [-7.093, 9.936, 19.224], [-0.153, 0.113, 19.219], [-1.898, 2.567, 19.191], [-1.383, 6.394, 19.206], [-3.106, 8.846, 19.19], [-9.18, 5.181, 19.223], [-10.92, 7.637, 19.223], [0.348, 3.947, 19.211], [-3.368, 6.934, 20.262], [-5.097, 9.389, 20.272], [-11.172, 5.719, 20.278], [0.097, 2.032, 20.279], [-1.645, 4.477, 20.258], [0.537, 7.544, 20.281], [-5.539, 3.865, 20.27], [-7.27, 6.323, 20.283], [-9.003, 8.788, 20.306], [2.273, 5.102, 20.292], [-3.55, 3.328, 21.333], [-5.283, 5.78, 21.333], [-7.01, 8.243, 21.344], [-8.75, 10.698, 21.379], [-1.812, 0.885, 21.358], [-1.457, 8.08, 21.339], [-7.528, 4.406, 21.34], [-9.26, 6.869, 21.356], [2.015, 3.19, 21.37], [0.28, 5.632, 21.349], [-2.504, 5.707, 21.896], [-4.236, 8.161, 21.905], [-5.973, 10.62, 21.913], [-12.032, 6.936, 21.919], [-0.779, 3.268, 21.905]]}, "structure_relaxed_in_r2scan": {"lattice_angstrom": [[4.336, 6.132, 0.0], [-13.008, 6.132, 0.0], [4.501, -0.324, 40.49]], "species": ["Re", "Re", "Re", "Re", "Re", "Re", "Re", "Re", "Re", "Re", "Re", "Re", "Re", "Re", "Re", "B", "B", "B", "B", "B", "B", "B", "B", "B", "B", "Re", "Re", "Re", "Re", "Re", "Re", "Re", "Re", "Re", "Re", "Re", "Re", "Re", "Re", "Re", "B", "Sb", "Sb", "Ga", "Ga", "Sb", "Ga", "Sb", "Ga", "Sb", "Ga", "Sb", "Ga", "Sb", "Sb", "Sb", "Ga", "Ga", "Sb", "Ga", "Sb", "Sb", "Ga", "Sb", "Ga", "Ga", "Sb", "Sb", "Sb", "Sb", "Ga", "Ga", "Ga", "Ga", "Sb", "Sb", "Sb", "Sb", "Ga", "Ga", "Ga", "Ga", "Sb", "Sb", "Sb", "Sb", "Ga", "Ga", "Ga", "Ga", "Sb", "Sb", "Sb", "Sb", "Ga", "Ga", "Ga", "Ga", "Sb", "Sb", "Sb", "Sb", "Ga", "Ga", "Ga", "Ga", "Sb", "Sb", "Sb", "Sb", "Ga", "Ga", "Ga", "Ga", "Ga", "Sb", "Ga", "Sb", "Ga", "Sb", "Ga", "Sb", "Ga", "Sb", "Ga", "Ga", "Sb", "Sb", "Sb", "Ga", "Sb", "Sb", "Ga", "Ga", "Ga", "Sb", "Ga", "Sb", "Sb", "Ga", "Re", "Re", "Re", "Re", "Re", "Re", "Re", "Re", "Re", "Re", "Re", "Re", "Re", "Re", "B", "B", "B", "B", "B", "B", "B", "B", "B", "B", "Re", "Re", "Re", "Re", "Re", "Re", "Re", "Re", "Re", "Re", "Re", "Re", "Re", "Re", "Re", "Re", "Re", "Re", "Re", "Re", "Re", "Re", "Re", "Re", "Re", "Re", "Re", "Re", "Re", "Re", "B", "B", "B", "B", "B", "B", "B", "B", "B", "B", "Re", "Re", "Re", "Re", "Re", "Re", "Re", "Re", "Re", "Re", "Re", "Re", "Re", "Re", "Re"], "cartesian_positions_angstrom": [[-5.696, 10.309, -17.228], [-11.802, 6.712, -17.222], [-3.956, 7.864, -17.197], [-2.254, 5.45, -17.186], [-0.499, 2.99, -17.185], [-1.201, 7.836, -16.674], [2.829, 6.742, -16.655], [-8.458, 10.459, -16.681], [-9.03, 6.553, -16.694], [-3.28, 3.046, -16.665], [-7.321, 4.133, -16.696], [-10.778, 9.077, -16.656], [-6.668, 7.928, -16.647], [-5.003, 5.496, -16.671], [0.54, 5.402, -16.606], [-8.732, 8.506, -15.733], [-10.914, 5.421, -15.626], [-1.305, 4.269, -15.582], [-7.016, 6.03, -15.658], [-4.79, 9.148, -15.5], [-5.249, 3.596, -15.586], [2.51, 4.822, -15.571], [-3.112, 6.636, -15.488], [0.316, 1.759, -15.479], [0.755, 7.293, -15.494], [-10.646, 7.345, -14.629], [-2.773, 8.565, -14.612], [-8.92, 4.953, -14.568], [-1.722, 2.326, -14.604], [-8.542, 12.054, -14.602], [-6.842, 9.628, -14.584], [-3.358, 4.709, -14.596], [-5.098, 7.224, -14.608], [-1.09, 6.187, -14.519], [0.62, 3.643, -14.474], [-7.895, 7.29, -14.161], [-9.58, 9.698, -14.116], [-6.19, 4.827, -14.066], [1.749, 6.08, -13.916], [-4.432, 2.402, -13.844], [-1.426, 4.218, -13.697], [-10.875, 5.431, -12.63], [-11.156, 8.607, -12.261], [0.03, 5.195, -12.301], [-4.448, 4.76, -12.28], [-6.226, 8.081, -12.234], [3.515, 5.316, -12.203], [-2.08, 7.644, -12.161], [-7.722, 5.51, -12.174], [-2.537, 1.933, -12.043], [-6.451, 9.37, -9.86], [-8.498, 4.623, -9.786], [-2.086, 9.075, -9.815], [-8.754, 10.768, -9.76], [-0.047, 4.604, -9.731], [-4.314, 4.566, -9.689], [2.12, 3.1, -9.611], [-2.169, 3.062, -9.608], [-6.489, 7.758, -7.667], [-8.594, 6.138, -7.606], [-10.824, 7.597, -7.561], [-2.175, 7.67, -7.576], [-8.673, 12.256, -7.569], [-2.172, 1.477, -7.536], [-4.354, 6.188, -7.566], [-0.043, 6.152, -7.561], [-8.672, 4.599, -5.42], [-4.336, 4.599, -5.42], [-8.672, 10.731, -5.42], [0.0, 4.599, -5.42], [-6.504, 9.198, -5.42], [-6.504, 3.066, -5.42], [-10.84, 9.198, -5.42], [-2.168, 3.066, -5.42], [-6.504, 7.665, -3.252], [-2.168, 7.665, -3.252], [-10.84, 7.665, -3.252], [-2.168, 1.533, -3.252], [-8.672, 6.132, -3.252], [-4.336, 6.132, -3.252], [0.0, 0.0, -3.252], [0.0, 6.132, -3.252], [-8.672, 4.599, -1.084], [-4.336, 4.599, -1.084], [-8.672, 10.731, -1.084], [0.0, 4.599, -1.084], [-6.504, 9.198, -1.084], [-6.504, 3.066, -1.084], [-10.84, 9.198, -1.084], [-2.168, 3.066, -1.084], [-6.504, 7.665, 1.084], [-2.168, 7.665, 1.084], [-10.84, 7.665, 1.084], [-2.168, 1.533, 1.084], [-8.672, 6.132, 1.084], [-4.336, 6.132, 1.084], [-13.008, 6.132, 1.084], [0.0, 6.132, 1.084], [-8.672, 4.599, 3.252], [-4.336, 4.599, 3.252], [-8.672, 10.731, 3.252], [0.0, 4.599, 3.252], [-6.504, 9.198, 3.252], [-6.504, 3.066, 3.252], [2.168, 3.066, 3.252], [-2.168, 3.066, 3.252], [-6.504, 7.665, 5.42], [-2.168, 7.665, 5.42], [-10.84, 7.665, 5.42], [-2.168, 1.533, 5.42], [-8.672, 6.132, 5.42], [-4.336, 6.132, 5.42], [-13.008, 6.132, 5.42], [0.0, 6.132, 5.42], [-2.197, 3.139, 7.523], [0.022, 4.553, 7.528], [-10.837, 9.174, 7.6], [-8.681, 4.52, 7.554], [-6.522, 9.16, 7.61], [-8.681, 10.7, 7.585], [-2.119, 9.198, 7.605], [-4.335, 4.676, 7.66], [0.061, 6.261, 9.482], [-2.15, 1.635, 9.684], [-8.693, 6.084, 9.66], [4.288, 6.127, 9.708], [-6.511, 7.576, 9.754], [-10.868, 7.606, 9.782], [-2.08, 7.705, 9.806], [-4.228, 6.104, 9.97], [0.467, 5.473, 12.027], [-8.803, 10.938, 12.121], [-2.567, 2.398, 12.209], [-7.204, 8.147, 12.221], [-1.311, 8.52, 12.293], [-8.958, 5.306, 12.283], [-10.795, 8.153, 12.374], [-4.498, 4.781, 12.336], [-4.196, 8.23, 12.665], [-0.353, 3.111, 12.718], [-8.955, 8.845, 13.975], [2.305, 5.169, 13.981], [0.44, 7.463, 14.008], [-7.286, 6.342, 14.095], [-2.775, 3.834, 14.522], [-10.089, 6.405, 14.551], [-2.224, 7.712, 14.587], [-0.469, 5.12, 14.633], [-6.219, 8.67, 14.613], [-4.582, 6.241, 14.606], [-7.988, 11.203, 14.653], [-1.107, 1.355, 14.574], [1.23, 2.733, 14.633], [-8.308, 3.996, 14.641], [-2.5, 5.783, 15.444], [-4.705, 2.713, 15.486], [-6.359, 5.037, 15.521], [-8.164, 7.565, 15.597], [-5.952, 10.627, 15.534], [-9.897, 10.006, 15.584], [-4.234, 8.148, 15.571], [-12.064, 6.984, 15.558], [1.385, 6.335, 15.652], [-0.85, 3.233, 15.589], [-2.708, 2.141, 16.606], [-4.404, 4.544, 16.635], [-6.654, 3.174, 16.639], [-7.834, 9.498, 16.656], [3.423, 5.796, 16.663], [-0.661, 6.89, 16.669], [1.131, 4.418, 16.676], [-10.12, 8.114, 16.684], [-8.454, 5.696, 16.672], [-6.129, 7.026, 16.681], [-3.378, 6.933, 17.223], [-1.648, 4.516, 17.198], [-5.115, 9.406, 17.224], [0.087, 2.043, 17.215], [-11.172, 5.741, 17.224], [-4.673, 2.648, 18.608], [-6.412, 5.115, 18.6], [-8.149, 7.585, 18.636], [-9.854, 10.021, 18.632], [1.384, 6.346, 18.604], [-3.659, 5.024, 19.172], [-5.376, 7.488, 19.177], [-7.115, 9.952, 19.182], [-0.181, 0.138, 19.179], [-1.92, 2.583, 19.152], [-1.366, 6.41, 19.174], [-3.091, 8.868, 19.157], [-9.159, 5.202, 19.182], [-10.892, 7.657, 19.188], [0.378, 3.966, 19.167], [-3.382, 6.955, 20.216], [-5.087, 9.411, 20.22], [-11.174, 5.734, 20.216], [0.091, 2.05, 20.232], [-1.647, 4.49, 20.203], [0.54, 7.558, 20.267], [-5.549, 3.879, 20.259], [-7.265, 6.345, 20.26], [-9.012, 8.81, 20.303], [2.261, 5.115, 20.263], [-3.528, 3.335, 21.306], [-5.261, 5.8, 21.31], [-6.982, 8.264, 21.305], [-8.725, 10.724, 21.342], [-1.795, 0.896, 21.331], [-1.48, 8.089, 21.3], [-7.544, 4.429, 21.312], [-9.285, 6.884, 21.319], [1.976, 3.206, 21.336], [0.258, 5.644, 21.306], [-2.511, 5.722, 21.865], [-4.249, 8.187, 21.888], [-5.969, 10.64, 21.88], [-12.023, 6.942, 21.883], [-0.792, 3.281, 21.87]]}}], "notes_on_the_results": {"notes": ["at electron barriers under 0.20 eV the Fermi level is inside r²SCAN's own conduction band, whose electrons may hold the barrier up", "the search could add or remove atoms at the chemical potentials given, as if from a reservoir, and the interface energy includes what that gained; had the two crystals been their only source, with pure elements left over, the same cells would give 1.74 J/m², or less if those elements reacted in turn", "the calculated gap is 0.2 to 0.4 eV narrower than the measured one"]}, "run_times": ["structure search with the learned potential PET-MAD, 2 runs (177 to 219 atoms): 803 to 1,659 s each on 16 vCPUs (AMD EPYC).", "r²SCAN relaxation in our DFT code (177 atoms): 612 s on 16 vCPUs (AMD EPYC).", "r²SCAN single point in our DFT code (177 atoms): 366 s on 60 vCPUs (AMD EPYC).", "r²SCAN relaxation in our DFT code (219 atoms): 373 s on 60 vCPUs (AMD EPYC).", "r²SCAN single point in our DFT code (219 atoms): 268 s on 60 vCPUs (AMD EPYC)."]}